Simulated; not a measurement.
{"formula": "GaPO4", "space_group": "P3_121", "property": "electric field gradients and quadrupole couplings", "method": {"name": "r²SCAN", "program": "dft", "known_error": "In our tests on 74 crystals, 83 quadrupole couplings of various elements lay typically 10% from the measured ones, and within 25% four times in five, though small ones can be far off."}, "notes": ["The gradients are for atoms at rest. Vzz is the tensor's principal value of largest size. A coupling is the size of eQVzz/h, for the isotope's tabulated quadrupole moment Q (Stone, IAEA, INDC(NDS)-0833, 2021). A site's number counts its element's sites in the structure's order.", "The remaining notes are on the crystal's structure and ground state.", "The gap in r²SCAN is typically 20 to 30% too narrow, by our tests."], "values": {"sites": {"Ga": {"Vzz_1e21_V_per_m2": 2.99, "asymmetry": 0.41, "Vzz_axis": "at right angles to c", "isotope": "69Ga", "quadrupole_coupling_size_MHz": 12.4, "highest_NQR_line_MHz": 6.36}, "P": {"Vzz_1e21_V_per_m2": 0.39, "asymmetry": 0.74}, "O1": {"Vzz_1e21_V_per_m2": 11.5, "asymmetry": 0.39, "isotope": "17O", "quadrupole_coupling_size_MHz": 7.12, "highest_NQR_line_MHz": 2.08}, "O2": {"Vzz_1e21_V_per_m2": 11.3, "asymmetry": 0.32, "isotope": "17O", "quadrupole_coupling_size_MHz": 7.01, "highest_NQR_line_MHz": 2.06}}}, "structure": {"cell": {"a": 4.905, "c": 11.081}, "sites": [["Ga", "3a", 0.4562, 0, "1/3"], ["P", "3b", 0.4561, 0, "5/6"], ["O", "6c", 0.0887, 0.681, 0.2746], ["O", "6c", 0.1345, 0.726, 0.7951]], "relaxed_in": "r²SCAN", "starting_structure": "a measured one from the Crystallography Open Database"}, "ground_state": {"method": "r²SCAN", "program": "dft", "energy_above_hull_meV_per_atom": 0, "magnetic_order": "none"}, "notes_on_the_results": {"notes": ["By Löwdin's projections, Ga's p orbital along the axis of Vzz holds 0.37 electrons, and the two across it 0.39 each on average. These counts move charge from anions to cations, so they compare only between sites with like neighbours, and to about 0.03 electron. So small an imbalance says little about the gradient."]}, "run_times": {"this_property": ["r²SCAN single point with electric field gradients (18 atoms, 243 k-points): 13 s on 4 vCPUs (AMD EPYC).", "r²SCAN single point (18 atoms, 243 k-points): 20 s on 4 vCPUs (AMD EPYC).", "Together these used 2.2 vCPU-minutes."]}}